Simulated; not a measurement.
{"formula": "Cr3B4", "space_group": "Immm", "property": "relaxed structure and ground state", "method": {"name": "rev-vdW-DF2", "program": "VASP 6.6.1", "in_general": "The crystal is relaxed with density functional theory in VASP, a plane-wave PAW code, using rev-vdW-DF2, a nonlocal van der Waals functional, with spin. DFT starts from a learned potential's guess (PET-MAD or PET-OMat) where that lies near the starting structure, and from the starting structure too where the guess goes far. A few collinear magnetic orders are tried wherever a moment survives, and the relaxation keeps the starting symmetry unless such an order lowers it. All this is at 0 K, for perfectly ordered crystals, without zero-point energy, spin–orbit coupling or a Hubbard U. VASP gives the energies, forces and stresses, and our own optimiser moves the atoms and the cell, with the stress corrected for the finite cutoff."}, "structure": {"cell": {"a": 2.932, "b": 2.909, "c": 12.984}, "sites": [["Cr", "2a", 0, 0, 0], ["Cr", "4j", 0.5, 0, 0.1862], ["B", "4i", 0, 0, 0.4336], ["B", "4j", 0.5, 0, 0.3599]], "relaxed_in": "rev-vdW-DF2", "starting_structure": "a measured one from the Crystallography Open Database", "before_relaxation": {"space_group": "Immm", "cell": {"a": 2.952, "b": 2.986, "c": 13.02}, "sites": [["Cr", "2a", 0, 0, 0], ["Cr", "4j", 0.5, 0, 0.1861], ["B", "4i", 0, 0, 0.4351], ["B", "4j", 0.5, 0, 0.3607]]}}, "values": {"volume_Å3_per_atom": 7.91, "density_g_per_cm3": 5.98, "formation_energy_eV_per_atom": -0.46, "band_gap_eV": 0.0, "magnetic_order": "none"}, "measured": ["Measured at an unlisted temperature: a = 2.952 Å, b = 2.986 Å and c = 13.020 Å (Acta Chemica Scandinavica, 1961; COD 1511725). The relaxed volume is 3.5% smaller. In the measured cell, the relaxed fractional coordinates put every atom within 0.02 Å of its measured place."], "notes_on_the_results": {"notes": ["Relaxed Cr₃B₄: space group Immm, 7 atoms in the primitive cell, 7.91 Å³ per atom, 5.98 g/cm³", "Neighbours: Cr1 has 12 B (8 at 2.24 and 4 at 2.33 Å) and 8 Cr (4 at 2.83, 2 at 2.91 and 2 at 2.93 Å). Cr2 has 7 B (2 at 2.13, 4 at 2.15 and 1 at 2.26 Å) and 10 Cr at 2.65 to 2.93 Å. B1 has 3 B (1 at 1.72 and 2 at 1.75 Å) and 6 Cr (2 at 2.13 and 4 at 2.24 Å). B2 has 2 B at 1.75 Å (114° apart) and 7 Cr (4 at 2.15, 1 at 2.26 and 2 at 2.33 Å).", "Formation energy: −0.460 eV per atom, from antiferromagnetic bcc Cr (space group Im-3m) and α-rhombohedral B (space group R-3m).", "Magnetism: no moments. No lower state came from starting with parallel or opposed spins.", "Band gap (rev-vdW-DF2): none, so it is a metal. The density of states at the Fermi level, averaged over about 0.1 eV, is 0.66 per eV per atom."]}, "run_times": {"this_calculation": ["VASP, rev-vdW-DF2 single point, 23 runs: from 29 s (7 atoms, 480 k-points, light settings) to 13 min (7 atoms, 400 k-points, spin-polarised, light settings) on 16 vCPUs, summing to 58 min.", "The learned potential PET-OMat, finite-difference Hessian to precondition DFT's relaxation, 4 runs: from 9 s to 12 s (both of those: 7 atoms) on 4 vCPUs (AMD EPYC), summing to 43 s.", "VASP, rev-vdW-DF2 relaxation, 4 runs: from 2.6 min (7 atoms, 800 k-points, 3 steps) to 27 min (14 atoms, 192 k-points, spin-polarised, 7 steps) on 16 vCPUs (AMD EPYC), summing to 60 min.", "VASP, rev-vdW-DF2 single point with band energies (7 atoms, 800 k-points, bands at 327 k-points): 84 s on 16 vCPUs (AMD EPYC).", "Together these used 32 vCPU-hours."]}}